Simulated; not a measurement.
{"formula": "FrLiMnSe2", "space_group": "I-4m2", "property": "band gap", "method": {"name": "HSE06, without phonons or spin–orbit coupling, but for the values that name the coupling", "program": "dft", "known_error": "In our tests on eight chalcogenides of divalent manganese, HSE06 missed the measured gap by 0.3 eV on average, and was about 1 eV too narrow in the one oxide."}, "notes": ["Whether the gap is direct is judged in the zone of the magnetic cell, which is twice as large as the crystal's primitive cell and folds its bands.", "Excitations within a partly filled d shell can absorb light far below this gap.", "That is with the moments along c, and is only an estimate, since a magnet's band edges may be other states in the two methods.", "The remaining notes are on the crystal's structure and ground state.", "Nearly all the compounds of Fr from which the hull is built are copies of like elements' compounds, so a missing competing phase is likelier than usual.", "r²SCAN+rVV10 can choose the wrong magnetic order, or give one to a crystal that really has none."], "structure": {"cell": {"a": 4.291, "c": 14.673}, "sites": [["Fr", "2a", 0, 0, 0], ["Li", "2c", 0, 0.5, 0.25], ["Mn", "2d", 0, 0.5, 0.75], ["Se", "4e", 0, 0, 0.344]], "relaxed_in": "r²SCAN+rVV10", "starting_structure": "a guess, made by putting other elements into another crystal's structure, with its cell estimated from like compounds, by learned potentials and a fit to DFT's volumes"}, "values": {"band_gap_eV": 3.12, "gap_type": "indirect", "least_direct_gap_eV": 3.33, "band_gap_with_spin_orbit_eV": 3.1}, "ground_state": {"method": "r²SCAN+rVV10", "program": "dft", "energy_above_hull_meV_per_atom": 0, "band_gap_eV": 2.34, "band_gap_with_spin_orbit_eV": 2.31, "magnetic_order": "antiferromagnetic"}, "notes_on_the_results": {"notes": ["The gap with spin–orbit coupling is HSE06's, less the 0.02 eV that the coupling takes from the gap in r²SCAN+rVV10 on this structure."]}, "run_times": {"this_property": ["HSE06 single point with band energies (10 atoms, 36 k-points, bands at 4 k-points, spin-polarised): 27 s on 32 vCPUs (AMD EPYC)."]}}